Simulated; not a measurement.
{"material": "GaSb/MgSe₀.₇₅Te₀.₂₅ on GaSb(110)", "family": "junctions between semiconductors of different families", "design": {"substrate": "GaSb", "face": "110", "first": "GaSb", "second": "MgSe0.75Te0.25"}, "junction": "GaSb/MgSe₀.₇₅Te₀.₂₅ on GaSb(110)", "substrate": "GaSb", "face": "110", "method": "VASP. Each layer is strained to the substrate's lattice and relaxed in r²SCAN+rVV10. Its band edges are HSE06's, plus the shift that spin–orbit coupling gives the valence edge in r²SCAN. A superlattice of the two, relaxed in r²SCAN, lines them up. An alloy's conduction edge is the centre of its lowest unfolded valley. Its valence edge comes from the centre of its cell's three top levels, split again by the standard three-band formula, with its parents' calculated splitting under this strain and the cell's own strength of spin–orbit coupling.", "check_against_measurements": {"summary": "Against 14 measured junctions between families, the barrier for holes missed by 0.38 eV on average and by up to 0.75. Ten have germanium or its tin alloy as one side, six of them from one laboratory, and all ten steps came out too large in size. Only two join a III–V to a II–VI, and both came out about 0.2 eV too small. The other two, with silicon and copper chloride, came out 0.6 eV too small, and silicon-rich layers were left out of these rules after that was seen. Ten were measured on (001), where the offset depends on the interface's make-up, and all were calculated on (110). Barriers for electrons missed by 0.34 on average, their changes were no better than predicting none, and the gaps weren't scored.", "properties": {"barrier for holes": {"bar": "missed, with values 0.38 eV off on average against a bar of 0.34, though its error in a change is 0.17 where predicting no change has 0.49", "least_change_taken_as_resolved": "0.65 eV"}}, "failed": {"barrier for electrons": "an error in a change of 0.34 eV, against a bar of 0.17 and 0.33 for predicting no change"}}, "limits": "The atoms are at rest and the interfaces abrupt. Each layer is taken as coherent and uniform, whether or not it could be grown so. This method's gaps are mostly too small, by up to about 0.3 eV in cubic III–V compounds, 0.5 in cubic II–VI ones and 0.9 in ZnO, so it can close a narrow gap that is really open. Real interfaces between families mix and dope each other, which is left out. Against the centre of the top levels in cells of 256 atoms, in r²SCAN without spin–orbit coupling, an alloy's valence edge was mostly within 0.04 eV, but up to 0.12 too low in alloys of very unlike anions, whose highest, partly localised level lay up to 0.18 above it. The small cell also mixes the valleys, so the conduction edge can lie 0.3 eV above the cell's lowest level, and is then uncertain by about 0.1.", "definition": "A barrier is the step in energy that a carrier meets in passing from the first layer into the second, as the mean of the superlattice's two interfaces. For electrons it is the second layer's conduction edge less the first's, and for holes the first layer's valence edge less the second's.", "barriers_eV": {"HSE06": {"electrons": 0.242, "holes": 1.956}, "HSE06 with spin–orbit coupling": {"electrons": 0.242, "holes": 2.029}}, "alignment_as_calculated": "of type I, with both carriers in the first layer, though its smaller barrier is near enough to zero for the method's error to change the type", "first_layer": {"material": "GaSb", "cell": "four atoms", "unstrained_a_by_Vegards_law_A": 6.109, "mean_strain_in_plane_percent": 0.0, "strain_along_growth_axis_percent": 0.0, "mean_tensile_stress_in_plane_GPa": -0.1, "mean_bond_lengths_A": {"Ga–Sb": 2.645}, "band_gap_eV": {"HSE06": 0.815, "HSE06 with spin–orbit coupling": 0.593}, "HSE06_valleys_above_conduction_edge_eV": {"Γ": [-0.0], "L": [0.19, 0.19, 0.19, 0.19], "Δ": [0.55, 0.55, 0.55], "X": [0.6, 0.6, 0.6]}, "r2SCAN_splitting_of_top_two_valence_bands_eV": 0.0, "structure_before_relaxing": {"cell_A": [[4.32, 0.0, 0.0], [0.0, 6.109, 0.0], [0.0, 0.0, 4.32]], "symbols": ["Ga", "Sb", "Ga", "Sb"], "positions_A": [[0.0, 0.0, 1.08], [0.0, 1.527, 3.24], [2.16, 3.054, 3.24], [2.16, 4.582, 1.08]]}, "structure_after_relaxing": {"cell_A": [[4.32, 0.0, 0.0], [0.0, 6.109, 0.0], [0.0, 0.0, 4.32]], "symbols": ["Ga", "Sb", "Ga", "Sb"], "positions_A": [[0.0, 0.0, 1.08], [0.0, 1.527, 3.24], [2.16, 3.054, 3.24], [2.16, 4.582, 1.08]]}}, "second_layer": {"material": "MgSe0.75Te0.25", "cell": "one special quasirandom structure of 32 atoms", "unstrained_a_by_Vegards_law_A": 6.063, "mean_strain_in_plane_percent": 0.76, "strain_along_growth_axis_percent": -0.65, "mean_tensile_stress_in_plane_GPa": 0.7, "mean_bond_lengths_A": {"Mg–Se": 2.594, "Mg–Te": 2.76}, "band_gap_eV": {"HSE06": 3.014, "HSE06 with spin–orbit coupling": 2.865}, "HSE06_valleys_above_conduction_edge_eV": {"Γ": [0.0], "X": [0.69, 0.69, 0.69], "Δ": [0.86, 0.87, 0.85], "L": [1.42, 1.42, 1.49, 1.5]}, "splitting_of_top_two_valence_bands_from_its_parents_under_this_strain_eV": 0.055, "small_cells_own_highest_level_above_the_valence_edge_eV": 0.104, "structure_before_relaxing": {"cell_A": [[8.639, 0.0, 0.0], [0.0, 12.218, 0.0], [0.0, 0.0, 8.536]], "symbols": ["Mg", "Se", "Mg", "Se", "Mg", "Se", "Mg", "Se", "Mg", "Se", "Mg", "Se", "Mg", "Te", "Mg", "Se", "Mg", "Se", "Mg", "Se", "Mg", "Te", "Mg", "Te", "Mg", "Se", "Mg", "Se", "Mg", "Te", "Mg", "Se"], "positions_A": [[0.0, 0.0, 1.067], [0.0, 1.527, 3.201], [2.16, 3.054, 3.201], [2.16, 4.582, 1.067], [0.0, 0.0, 5.335], [0.0, 1.527, 7.469], [2.16, 3.054, 7.469], [2.16, 4.582, 5.335], [0.0, 6.109, 1.067], [0.0, 7.636, 3.201], [2.16, 9.164, 3.201], [2.16, 10.691, 1.067], [0.0, 6.109, 5.335], [0.0, 7.636, 7.469], [2.16, 9.164, 7.469], [2.16, 10.691, 5.335], [4.32, 0.0, 1.067], [4.32, 1.527, 3.201], [6.48, 3.054, 3.201], [6.48, 4.582, 1.067], [4.32, 0.0, 5.335], [4.32, 1.527, 7.469], [6.48, 3.054, 7.469], [6.48, 4.582, 5.335], [4.32, 6.109, 1.067], [4.32, 7.636, 3.201], [6.48, 9.164, 3.201], [6.48, 10.691, 1.067], [4.32, 6.109, 5.335], [4.32, 7.636, 7.469], [6.48, 9.164, 7.469], [6.48, 10.691, 5.335]]}, "structure_after_relaxing": {"cell_A": [[8.639, 0.0, 0.0], [0.0, 12.218, 0.0], [0.0, 0.0, 8.518]], "symbols": ["Mg", "Se", "Mg", "Se", "Mg", "Se", "Mg", "Se", "Mg", "Se", "Mg", "Se", "Mg", "Te", "Mg", "Se", "Mg", "Se", "Mg", "Se", "Mg", "Te", "Mg", "Te", "Mg", "Se", "Mg", "Se", "Mg", "Te", "Mg", "Se"], "positions_A": [[0.005, -0.02, 1.086], [0.006, 1.497, 3.172], [2.135, 2.973, 3.18], [2.146, 4.551, 1.118], [-0.002, 0.033, 5.304], [0.017, 1.489, 7.476], [2.039, 3.132, 7.452], [2.144, 4.539, 5.262], [0.002, 6.021, 1.195], [0.014, 7.672, 3.175], [2.137, 9.146, 3.165], [2.14, 10.736, 1.126], [0.117, 6.132, 5.223], [0.044, 7.681, 7.493], [2.187, 9.413, 7.44], [2.132, 10.743, 5.233], [4.317, -0.1, 1.19], [4.287, 1.507, 3.18], [6.467, 2.889, 3.096], [6.49, 4.56, 1.13], [4.322, -0.08, 5.199], [4.286, 1.497, 7.466], [6.58, 3.031, 7.577], [6.493, 4.559, 5.284], [4.317, 6.019, 1.189], [4.305, 7.687, 3.177], [6.504, 9.133, 3.188], [6.502, 10.723, 1.125], [4.204, 6.113, 5.22], [4.322, 7.679, 7.484], [6.506, 9.362, 7.439], [6.51, 10.737, 5.248]]}}, "superlattice_before_relaxing": {"cell_A": [[8.639, 0.0, 0.0], [0.0, 12.218, 0.0], [0.0, 0.0, 34.315]], "symbols": ["Ga", "Sb", "Ga", "Sb", "Ga", "Sb", "Ga", "Sb", "Ga", "Sb", "Ga", "Sb", "Ga", "Sb", "Ga", "Sb", "Ga", "Sb", "Ga", "Sb", "Ga", "Sb", "Ga", "Sb", "Ga", "Sb", "Ga", "Sb", "Ga", "Sb", "Ga", "Sb", "Ga", "Sb", "Ga", "Sb", "Ga", "Sb", "Ga", "Sb", "Ga", "Sb", "Ga", "Sb", "Ga", "Sb", "Ga", "Sb", "Ga", "Sb", "Ga", "Sb", "Ga", "Sb", "Ga", "Sb", "Ga", "Sb", "Ga", "Sb", "Ga", "Sb", "Ga", "Sb", "Mg", "Se", "Mg", "Se", "Mg", "Se", "Mg", "Se", "Mg", "Se", "Mg", "Se", "Mg", "Te", "Mg", "Se", "Mg", "Se", "Mg", "Se", "Mg", "Te", "Mg", "Te", "Mg", "Se", "Mg", "Se", "Mg", "Te", "Mg", "Se", "Mg", "Se", "Mg", "Se", "Mg", "Se", "Mg", "Se", "Mg", "Se", "Mg", "Se", "Mg", "Te", "Mg", "Se", "Mg", "Se", "Mg", "Se", "Mg", "Te", "Mg", "Te", "Mg", "Se", "Mg", "Se", "Mg", "Te", "Mg", "Se"], "positions_A": [[0.0, -0.0, 1.08], [0.0, 1.527, 3.24], [2.16, 3.054, 3.24], [2.16, 4.582, 1.08], [0.0, -0.0, 5.4], [0.0, 1.527, 7.56], [2.16, 3.054, 7.56], [2.16, 4.582, 5.4], [0.0, -0.0, 9.719], [0.0, 1.527, 11.879], [2.16, 3.054, 11.879], [2.16, 4.582, 9.719], [0.0, -0.0, 14.039], [0.0, 1.527, 16.199], [2.16, 3.054, 16.199], [2.16, 4.582, 14.039], [0.0, 6.109, 1.08], [0.0, 7.636, 3.24], [2.16, 9.164, 3.24], [2.16, 10.691, 1.08], [0.0, 6.109, 5.4], [0.0, 7.636, 7.56], [2.16, 9.164, 7.56], [2.16, 10.691, 5.4], [0.0, 6.109, 9.719], [0.0, 7.636, 11.879], [2.16, 9.164, 11.879], [2.16, 10.691, 9.719], [0.0, 6.109, 14.039], [0.0, 7.636, 16.199], [2.16, 9.164, 16.199], [2.16, 10.691, 14.039], [4.32, -0.0, 1.08], [4.32, 1.527, 3.24], [6.48, 3.054, 3.24], [6.48, 4.582, 1.08], [4.32, -0.0, 5.4], [4.32, 1.527, 7.56], [6.48, 3.054, 7.56], [6.48, 4.582, 5.4], [4.32, -0.0, 9.719], [4.32, 1.527, 11.879], [6.48, 3.054, 11.879], [6.48, 4.582, 9.719], [4.32, -0.0, 14.039], [4.32, 1.527, 16.199], [6.48, 3.054, 16.199], [6.48, 4.582, 14.039], [4.32, 6.109, 1.08], [4.32, 7.636, 3.24], [6.48, 9.164, 3.24], [6.48, 10.691, 1.08], [4.32, 6.109, 5.4], [4.32, 7.636, 7.56], [6.48, 9.164, 7.56], [6.48, 10.691, 5.4], [4.32, 6.109, 9.719], [4.32, 7.636, 11.879], [6.48, 9.164, 11.879], [6.48, 10.691, 9.719], [4.32, 6.109, 14.039], [4.32, 7.636, 16.199], [6.48, 9.164, 16.199], [6.48, 10.691, 14.039], [0.005, 12.198, 18.365], [0.006, 1.497, 20.45], [2.135, 2.973, 20.458], [2.146, 4.551, 18.396], [8.638, 0.033, 22.583], [0.017, 1.489, 24.755], [2.039, 3.132, 24.73], [2.144, 4.539, 22.541], [0.002, 6.021, 18.474], [0.014, 7.672, 20.454], [2.137, 9.146, 20.443], [2.14, 10.736, 18.405], [0.117, 6.132, 22.502], [0.044, 7.681, 24.772], [2.187, 9.413, 24.719], [2.132, 10.743, 22.512], [4.317, 12.118, 18.469], [4.287, 1.507, 20.459], [6.467, 2.889, 20.375], [6.49, 4.56, 18.409], [4.322, 12.138, 22.478], [4.286, 1.497, 24.745], [6.58, 3.031, 24.856], [6.493, 4.559, 22.563], [4.317, 6.019, 18.468], [4.305, 7.687, 20.456], [6.504, 9.133, 20.467], [6.502, 10.723, 18.404], [4.204, 6.113, 22.499], [4.322, 7.679, 24.763], [6.506, 9.362, 24.718], [6.51, 10.737, 22.527], [0.005, 12.198, 26.883], [0.006, 1.497, 28.969], [2.135, 2.973, 28.977], [2.146, 4.551, 26.915], [8.638, 0.033, 31.101], [0.017, 1.489, 33.273], [2.039, 3.132, 33.249], [2.144, 4.539, 31.059], [0.002, 6.021, 26.993], [0.014, 7.672, 28.973], [2.137, 9.146, 28.962], [2.14, 10.736, 26.923], [0.117, 6.132, 31.02], [0.044, 7.681, 33.29], [2.187, 9.413, 33.237], [2.132, 10.743, 31.03], [4.317, 12.118, 26.988], [4.287, 1.507, 28.978], [6.467, 2.889, 28.893], [6.49, 4.56, 26.927], [4.322, 12.138, 30.996], [4.286, 1.497, 33.263], [6.58, 3.031, 33.374], [6.493, 4.559, 31.081], [4.317, 6.019, 26.987], [4.305, 7.687, 28.974], [6.504, 9.133, 28.985], [6.502, 10.723, 26.923], [4.204, 6.113, 31.018], [4.322, 7.679, 33.281], [6.506, 9.362, 33.236], [6.51, 10.737, 31.045]]}, "superlattice_after_relaxing": {"cell_A": [[8.639, 0.0, 0.0], [0.0, 12.218, 0.0], [0.0, 0.0, 34.315]], "symbols": ["Ga", "Sb", "Ga", "Sb", "Ga", "Sb", "Ga", "Sb", "Ga", "Sb", "Ga", "Sb", "Ga", "Sb", "Ga", "Sb", "Ga", "Sb", "Ga", "Sb", "Ga", "Sb", "Ga", "Sb", "Ga", "Sb", "Ga", "Sb", "Ga", "Sb", "Ga", "Sb", "Ga", "Sb", "Ga", "Sb", "Ga", "Sb", "Ga", "Sb", "Ga", "Sb", "Ga", "Sb", "Ga", "Sb", "Ga", "Sb", "Ga", "Sb", "Ga", "Sb", "Ga", "Sb", "Ga", "Sb", "Ga", "Sb", "Ga", "Sb", "Ga", "Sb", "Ga", "Sb", "Mg", "Se", "Mg", "Se", "Mg", "Se", "Mg", "Se", "Mg", "Se", "Mg", "Se", "Mg", "Te", "Mg", "Se", "Mg", "Se", "Mg", "Se", "Mg", "Te", "Mg", "Te", "Mg", "Se", "Mg", "Se", "Mg", "Te", "Mg", "Se", "Mg", "Se", "Mg", "Se", "Mg", "Se", "Mg", "Se", "Mg", "Se", "Mg", "Se", "Mg", "Te", "Mg", "Se", "Mg", "Se", "Mg", "Se", "Mg", "Te", "Mg", "Te", "Mg", "Se", "Mg", "Se", "Mg", "Te", "Mg", "Se"], "positions_A": [[0.005, 0.106, 1.163], [-0.003, 1.725, 3.259], [2.16, 3.245, 3.289], [2.145, 4.652, 1.066], [-0.0, 0.162, 5.409], [-0.0, 1.692, 7.582], [2.16, 3.223, 7.618], [2.162, 4.756, 5.457], [0.0, 0.172, 9.752], [-0.0, 1.694, 11.919], [2.159, 3.224, 11.96], [2.159, 4.747, 9.788], [0.001, 0.194, 14.093], [-0.003, 1.618, 16.309], [2.161, 3.123, 16.204], [2.16, 4.765, 14.124], [0.005, 6.165, 1.247], [-0.003, 7.816, 3.295], [2.153, 9.34, 3.287], [2.151, 10.812, 1.105], [-0.0, 6.279, 5.449], [0.001, 7.807, 7.609], [2.158, 9.336, 7.623], [2.162, 10.854, 5.455], [-0.0, 6.277, 9.767], [0.001, 7.807, 11.922], [2.159, 9.336, 11.956], [2.159, 10.86, 9.788], [0.0, 6.303, 14.086], [-0.002, 7.716, 16.301], [2.158, 9.217, 16.187], [2.16, 10.872, 14.12], [4.314, 0.063, 1.259], [4.323, 1.724, 3.302], [6.48, 3.255, 3.319], [6.494, 4.66, 1.105], [4.319, 0.167, 5.44], [4.319, 1.693, 7.605], [6.479, 3.22, 7.628], [6.477, 4.76, 5.48], [4.319, 0.168, 9.764], [4.319, 1.696, 11.92], [6.48, 3.222, 11.954], [6.48, 4.747, 9.789], [4.318, 0.194, 14.085], [4.324, 1.619, 16.294], [6.479, 3.129, 16.174], [6.48, 4.769, 14.105], [4.315, 6.14, 1.208], [4.321, 7.813, 3.259], [6.485, 9.351, 3.266], [6.486, 10.816, 1.072], [4.319, 6.289, 5.432], [4.318, 7.809, 7.601], [6.48, 9.334, 7.619], [6.477, 10.853, 5.447], [4.319, 6.277, 9.76], [4.319, 7.808, 11.919], [6.48, 9.335, 11.959], [6.48, 10.86, 9.786], [4.319, 6.304, 14.086], [4.321, 7.718, 16.304], [6.48, 9.225, 16.2], [6.479, 10.874, 14.126], [0.005, 11.995, 18.431], [0.024, 1.341, 20.481], [2.157, 2.817, 20.428], [2.164, 4.438, 18.393], [8.64, -0.124, 22.586], [0.027, 1.354, 24.73], [2.049, 2.986, 24.682], [2.143, 4.389, 22.5], [0.002, 5.903, 18.432], [0.02, 7.534, 20.438], [2.153, 8.995, 20.432], [2.16, 10.541, 18.353], [0.116, 5.976, 22.454], [0.015, 7.53, 24.724], [2.164, 9.245, 24.677], [2.134, 10.597, 22.486], [4.316, 11.988, 18.392], [4.297, 1.34, 20.426], [6.482, 2.716, 20.283], [6.476, 4.439, 18.341], [4.322, 11.989, 22.448], [4.297, 1.362, 24.705], [6.595, 2.892, 24.774], [6.494, 4.401, 22.468], [4.318, 5.916, 18.446], [4.299, 7.535, 20.47], [6.486, 8.96, 20.463], [6.48, 10.533, 18.386], [4.202, 5.947, 22.477], [4.31, 7.53, 24.728], [6.482, 9.223, 24.674], [6.507, 10.594, 22.493], [0.013, 12.066, 26.843], [0.02, 1.352, 28.929], [2.152, 2.827, 28.881], [2.143, 4.414, 26.844], [8.639, -0.15, 31.038], [0.034, 1.325, 33.212], [2.03, 2.991, 33.12], [2.143, 4.383, 30.936], [0.001, 5.878, 26.946], [0.013, 7.528, 28.927], [2.147, 8.991, 28.874], [2.138, 10.593, 26.857], [0.113, 5.952, 30.945], [0.016, 7.535, 33.225], [2.163, 9.264, 33.11], [2.136, 10.587, 30.914], [4.312, 11.972, 26.936], [4.297, 1.357, 28.934], [6.482, 2.736, 28.799], [6.495, 4.414, 26.846], [4.319, 11.973, 30.944], [4.293, 1.369, 33.218], [6.615, 2.873, 33.277], [6.492, 4.393, 30.981], [4.316, 5.857, 26.931], [4.303, 7.522, 28.922], [6.49, 8.972, 28.888], [6.504, 10.592, 26.859], [4.201, 5.926, 30.947], [4.306, 7.532, 33.204], [6.481, 9.232, 33.089], [6.502, 10.587, 30.91]]}, "run_times": ["r²SCAN+rVV10 relaxation of a strained layer in VASP, 2 runs (4 to 32 atoms): 118 to 6,720 s each on 16 vCPUs (AMD EPYC).", "r²SCAN and HSE06 levels of a strained layer in VASP, 2 runs (4 to 32 atoms): 167 to 1,420 s each on 16 vCPUs (Intel Xeon).", "r²SCAN levels of a strained layer, without and with spin–orbit coupling, in VASP, 2 runs (4 to 32 atoms): 142 to 481 s each on 16 vCPUs (AMD EPYC).", "r²SCAN relaxation of the superlattice in VASP (128 atoms): 2,776 s on 60 vCPUs (AMD EPYC)."]}